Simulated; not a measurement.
{"material": "amorphous SiO₂/largely crystalline HfO₂ with an oxide layer of 75% Sn and 25% Ti", "family": "dipole layers between amorphous silica and largely crystalline hafnia", "design": {"dopant": "Ti", "codopant": "Sn", "share": 75}, "added_cations_1e14_per_cm2": {"Sn": 5.44, "Ti": 1.81}, "method": "Learned potentials made this structure. NEP89 quenched the two films, and PET-MAD relaxed them, and then, with every mass set to 25 u, melted the middle of the stack at 5000 K, held it at 3200 K for 4.5 ps, cooled it to 1400 K in 9 ps and then to 100 K, and relaxed it. r²SCAN at 500 eV (PAW, Γ point, dipole correction) then relaxed it for up to 12 steps, towards 0.12 eV/Å. Atoms tagged 0 stayed where the potentials put them, and those tagged 2 moved as one body. The undoped stacks' and crystalline oxides' values were calculated beforehand in the DFT code, with the same PAW files. A threshold shift is the vacuum step of a blank, which is the same stack with a layer of HfO₂, less this stack's.", "check_against_measurements": "This method missed its check: for six elements, differences between mean shifts were 0.32 V off, where 0.25 was allowed and predicting no change gives 0.44. That supports a large change's direction, and not its size. The other quantities are unchecked. No measured shift was compared for Sn. Measured with Ti alone, in other stacks: about +0.25 V for 1 nm of its oxide (Maeng et al., Applied Physics Letters 96, 082905, 2010).", "limits": "There is no silicon channel, gate metal or fixed charge, and the layer was put at the interface by hand. The potentials have no explicit long-range electrostatics. PET-MAD's energies favour large dipoles more than r²SCAN's do, so it probably exaggerates differences between layers. The slab's free faces can set its gap. The melt's height is fixed by an assumed volume for each oxide, which the added thickness mostly repeats.", "note": "This is one small glass. Its step scatters from glass to glass by 0.6 to 1.2 V, depending on the layer, so only the mean of many is a prediction. A state's shares are as the DFT code divides it among the atoms, and another division would give other shares.", "zero_of_the_shifts": "The blank only adds HfO₂ to HfO₂, which should shift nothing, yet its vacuum step lies 0.26 ± 0.05 V from that of the stack with no layer, for an unknown cause. So the zero of these shifts is unsure by about that much, and those from the blank were mostly more negative than the measured ones. This layer's mean shift is negative from the blank and positive from the stack with no layer, so the calculation doesn't show which way it moves a threshold.", "threshold_shift_of_all_cells_V": {"mean": -0.177, "standard_error": 0.064, "cells": 120, "mean_from_the_stack_with_no_layer": 0.059}, "r2SCAN": {"vacuum_step_hafnia_less_silica_eV": -1.287, "slab_gap_eV": 2.691, "highest_filled_state_shares": {"Si": 0.01, "O": 0.96, "Hf": 0.01, "Sn": 0.01, "Ti": 0.01}, "lowest_empty_state_shares": {"Si": 0.01, "O": 0.57, "Hf": 0.06, "Sn": 0.35, "Ti": 0.02}, "threshold_shift_V": -0.497, "largest_force_left_eV_per_angstrom": 0.066, "dopants": {"Sn": {"effective_coordination_number": 5.28, "oxygen_bond_angstrom": 2.085, "share_of_its_oxygens_on_Si": 0.13, "share_of_its_oxygens_on_Hf": 0.65}, "Ti": {"effective_coordination_number": 4.76, "oxygen_bond_angstrom": 1.904, "share_of_its_oxygens_on_Si": 0.1, "share_of_its_oxygens_on_Hf": 0.6}}, "Si_O_Si_bridges": 46, "oxygens_on_one_Si": 4, "O_O_bonds": 0}, "structure_from_the_learned_potentials": {"cell_angstrom": [10.5, 10.5, 29.0], "elements": "Si Si Si O O Si O Si O O O O O Si O Si O Si O O O Si O O Si O O O O O Si Si Si O Si Si O Si O O O O Si O Si O O O O O Si Si O O O Si Si O O O Si O O Si O O O O O O O O O O Hf O Hf Hf Hf O O Hf O O O O O O Hf Hf O Hf Hf O O Hf Hf O O Hf Hf Hf O O O Hf O Hf O Hf Hf O O O O O Hf O O Hf O O O O O O O O O O Hf O O O O O Hf O O Hf O O O Hf O O O O O Sn O O O O Ti O Sn Sn O Sn Sn Ti O Sn O O O O", "tags": "011111111000010101011101111100100011001111100111110000000001000010010111211122221121122112212122121221212111221211121122111121211211222121222221111111111111111111111111", "positions_angstrom": [[6.223, 4.49, 6.396], [6.153, 4.374, 9.48], [8.337, 2.527, 10.271], [4.484, 3.932, 12.659], [9.134, 7.86, 12.962], [0.926, 4.838, 11.079], [1.009, 4.749, 9.424], [9.643, 7.422, 11.506], [10.288, 5.933, 11.468], [4.187, 0.811, 5.745], [7.568, 8.087, 5.847], [6.368, 3.982, 7.923], [7.666, 4.291, 5.648], [4.318, 7.978, 11.26], [9.73, 7.758, 7.328], [4.869, 2.32, 13.152], [4.166, 2.169, 7.939], [7.4, 0.656, 12.078], [9.373, 4.705, 7.582], [8.567, 1.722, 11.655], [3.6, 1.389, 12.692], [3.528, 0.244, 11.525], [4.89, 8.663, 6.2], [0.828, 3.506, 11.996], [8.52, 8.9, 14.071], [6.853, 5.774, 9.762], [8.4, 7.589, 10.443], [7.047, 10.437, 10.658], [3.679, 10.112, 8.039], [10.27, 10.38, 7.055], [7.488, 0.158, 9.11], [9.988, 9.17, 8.069], [6.169, 7.696, 6.656], [6.127, 0.39, 8.22], [6.936, 7.372, 9.759], [4.003, 5.059, 11.477], [9.416, 6.224, 5.298], [9.2, 7.764, 5.793], [9.505, 3.529, 9.892], [4.497, 6.521, 11.982], [4.578, 7.88, 16.551], [0.368, 8.408, 11.083], [1.611, 8.946, 10.212], [8.571, 9.499, 8.746], [10.389, 3.931, 8.594], [4.158, 9.358, 12.128], [8.319, 1.532, 8.993], [6.892, 3.256, 10.375], [2.972, 8.008, 10.292], [9.648, 9.653, 14.929], [9.216, 4.729, 5.952], [3.746, 9.859, 6.418], [6.428, 7.874, 8.279], [5.076, 3.48, 5.79], [2.205, 9.547, 5.878], [0.645, 10.102, 5.722], [0.906, 2.618, 6.053], [0.977, 9.071, 8.689], [0.717, 1.18, 5.25], [2.443, 5.299, 11.415], [3.995, 2.358, 6.319], [5.842, 6.102, 6.357], [2.51, 2.918, 5.927], [4.596, 0.791, 8.701], [4.393, 0.868, 10.284], [0.59, 2.769, 7.673], [10.373, 3.712, 5.376], [2.075, 10.374, 10.893], [10.183, 8.895, 5.027], [5.771, 8.109, 10.595], [6.154, 1.586, 12.557], [7.737, 0.284, 16.487], [9.714, 4.677, 22.151], [0.88, 0.768, 20.19], [7.961, 9.936, 18.405], [0.95, 3.247, 19.971], [0.965, 0.542, 22.444], [6.214, 8.45, 23.541], [2.71, 3.204, 23.543], [6.214, 9.924, 22.152], [9.627, 3.719, 18.193], [2.739, 7.446, 19.857], [6.213, 1.952, 21.958], [7.819, 3.363, 19.807], [10.12, 4.498, 14.236], [4.462, 1.907, 23.916], [0.963, 1.912, 23.916], [4.49, 8.512, 19.419], [4.499, 4.622, 18.617], [9.713, 3.206, 23.543], [2.715, 9.927, 22.157], [6.37, 1.78, 16.388], [6.21, 3.203, 23.543], [2.864, 6.192, 14.597], [0.963, 7.16, 23.917], [9.716, 8.455, 23.545], [6.246, 7.364, 19.764], [2.714, 1.954, 21.958], [9.682, 6.038, 18.723], [4.463, 0.54, 22.443], [4.461, 5.789, 22.436], [9.715, 0.976, 15.773], [6.216, 7.201, 21.954], [4.274, 0.785, 16.328], [7.959, 1.908, 23.914], [9.646, 2.205, 19.741], [7.933, 0.809, 20.142], [0.897, 10.02, 18.438], [7.964, 7.158, 23.91], [0.962, 5.794, 22.44], [6.083, 1.924, 19.79], [0.959, 4.354, 23.97], [5.896, 2.987, 17.907], [2.824, 0.334, 18.542], [1.036, 6.098, 20.354], [4.462, 4.349, 23.964], [9.714, 7.608, 19.915], [0.9, 5.486, 16.766], [9.719, 1.957, 21.959], [2.714, 8.453, 23.543], [5.933, 5.639, 14.845], [9.714, 8.836, 18.243], [8.238, 2.642, 15.909], [7.887, 6.063, 20.314], [7.962, 4.35, 23.965], [8.063, 5.449, 16.802], [9.716, 9.927, 22.156], [7.468, 8.127, 14.991], [6.002, 0.379, 18.288], [6.212, 4.674, 22.151], [2.748, 1.927, 19.852], [2.301, 8.353, 17.732], [4.465, 7.156, 23.91], [2.712, 7.204, 21.956], [9.724, 7.206, 21.957], [4.472, 0.812, 20.409], [7.962, 5.789, 22.439], [4.432, 3.254, 20.058], [2.71, 4.677, 22.154], [7.963, 0.539, 22.443], [4.465, 9.597, 23.968], [7.962, 9.599, 23.969], [0.966, 9.603, 23.973], [0.888, 4.855, 18.727], [0.491, 2.741, 16.119], [2.646, 3.15, 14.699], [10.357, 1.624, 13.954], [1.059, 8.612, 20.022], [9.687, 0.874, 18.174], [2.673, 6.678, 16.507], [4.636, 4.517, 10.084], [7.736, 10.096, 13.211], [6.874, 8.173, 17.869], [6.23, 5.713, 18.444], [0.733, 3.148, 13.819], [4.502, 6.083, 20.307], [4.292, 9.64, 17.677], [4.201, 4.696, 14.741], [5.265, 2.684, 14.706], [2.447, 1.944, 16.376], [6.525, 6.93, 16.223], [8.081, 4.949, 18.754], [2.74, 3.063, 18.065], [9.587, 4.291, 16.112], [4.025, 4.983, 16.693], [7.897, 8.623, 20.1], [2.76, 5.879, 18.544], [1.172, 0.345, 16.507]]}, "structure_after_r2SCAN": {"cell_angstrom": [10.5, 10.5, 29.0], "elements": "Si Si Si O O Si O Si O O O O O Si O Si O Si O O O Si O O Si O O O O O Si Si Si O Si Si O Si O O O O Si O Si O O O O O Si Si O O O Si Si O O O Si O O Si O O O O O O O O O O Hf O Hf Hf Hf O O Hf O O O O O O Hf Hf O Hf Hf O O Hf Hf O O Hf Hf Hf O O O Hf O Hf O Hf Hf O O O O O Hf O O Hf O O O O O O O O O O Hf O O O O O Hf O O Hf O O O Hf O O O O O Sn O O O O Ti O Sn Sn O Sn Sn Ti O Sn O O O O", "tags": "011111111000010101011101111100100011001111100111110000000001000010010111211122221121122112212122121221212111221211121122111121211211222121222221111111111111111111111111", "positions_angstrom": [[6.223, 4.49, 6.396], [6.085, 4.372, 9.464], [8.282, 2.55, 10.246], [4.325, 3.904, 12.573], [9.011, 7.859, 12.962], [0.823, 4.846, 11.078], [0.978, 4.77, 9.43], [9.547, 7.436, 11.509], [10.203, 5.954, 11.46], [4.187, 0.811, 5.745], [7.568, 8.087, 5.847], [6.368, 3.982, 7.923], [7.666, 4.291, 5.648], [4.232, 7.956, 11.25], [9.73, 7.758, 7.328], [4.72, 2.318, 13.065], [4.166, 2.169, 7.939], [7.306, 0.687, 12.051], [9.373, 4.705, 7.582], [8.464, 1.765, 11.646], [3.472, 1.366, 12.639], [3.456, 0.213, 11.491], [4.89, 8.663, 6.2], [0.645, 3.498, 11.95], [8.27, 8.85, 14.038], [6.76, 5.772, 9.788], [8.31, 7.594, 10.45], [7.012, 10.437, 10.64], [3.679, 10.112, 8.039], [10.27, 10.38, 7.055], [7.486, 0.156, 9.101], [9.988, 9.17, 8.069], [6.169, 7.696, 6.656], [6.127, 0.39, 8.22], [6.856, 7.365, 9.768], [3.904, 5.045, 11.4], [9.416, 6.224, 5.298], [9.2, 7.764, 5.793], [9.454, 3.549, 9.868], [4.414, 6.486, 11.94], [4.122, 7.908, 16.372], [0.265, 8.426, 11.076], [1.537, 8.925, 10.222], [8.571, 9.499, 8.746], [10.389, 3.931, 8.594], [4.077, 9.336, 12.119], [8.31, 1.533, 8.99], [6.818, 3.245, 10.347], [2.877, 7.968, 10.304], [9.324, 9.546, 15.029], [9.216, 4.729, 5.952], [3.746, 9.859, 6.418], [6.428, 7.874, 8.279], [5.076, 3.48, 5.79], [2.205, 9.547, 5.878], [0.645, 10.102, 5.722], [0.906, 2.618, 6.053], [0.977, 9.071, 8.689], [0.717, 1.18, 5.25], [2.342, 5.264, 11.442], [3.995, 2.358, 6.319], [5.842, 6.102, 6.357], [2.51, 2.918, 5.927], [4.596, 0.791, 8.701], [4.355, 0.846, 10.28], [0.59, 2.769, 7.673], [10.373, 3.712, 5.376], [2.003, 10.358, 10.871], [10.183, 8.895, 5.027], [5.67, 8.11, 10.564], [6.044, 1.599, 12.545], [7.274, 0.259, 16.31], [9.223, 4.716, 21.978], [0.384, 0.79, 20.01], [7.493, 9.946, 18.235], [0.476, 3.269, 19.796], [0.474, 0.58, 22.271], [5.723, 8.489, 23.368], [2.219, 3.242, 23.37], [5.723, 9.963, 21.978], [9.163, 3.73, 18.022], [2.255, 7.459, 19.684], [5.722, 1.99, 21.785], [7.352, 3.393, 19.632], [9.641, 4.423, 14.051], [3.971, 1.946, 23.743], [0.473, 1.951, 23.743], [4.016, 8.524, 19.23], [4.034, 4.641, 18.461], [9.222, 3.244, 23.37], [2.224, 9.966, 21.984], [5.939, 1.782, 16.267], [5.72, 3.241, 23.37], [2.438, 6.199, 14.427], [0.473, 7.199, 23.744], [9.226, 8.493, 23.372], [5.767, 7.385, 19.596], [2.223, 1.993, 21.784], [9.206, 6.05, 18.561], [3.972, 0.579, 22.27], [3.97, 5.827, 22.263], [9.284, 0.964, 15.643], [5.726, 7.239, 21.781], [3.793, 0.8, 16.187], [7.468, 1.946, 23.741], [9.175, 2.22, 19.566], [7.462, 0.844, 19.964], [0.42, 10.023, 18.274], [7.474, 7.196, 23.737], [0.472, 5.832, 22.267], [5.602, 1.94, 19.632], [0.469, 4.393, 23.796], [5.437, 3.006, 17.767], [2.357, 0.309, 18.418], [0.564, 6.12, 20.176], [3.971, 4.387, 23.791], [9.223, 7.625, 19.748], [0.427, 5.485, 16.582], [9.229, 1.995, 21.786], [2.223, 8.491, 23.37], [5.492, 5.64, 14.712], [9.235, 8.846, 18.096], [7.808, 2.628, 15.773], [7.398, 6.092, 20.137], [7.471, 4.388, 23.792], [7.603, 5.438, 16.638], [9.225, 9.965, 21.983], [7.097, 8.047, 14.782], [5.533, 0.388, 18.123], [5.722, 4.713, 21.978], [2.275, 1.935, 19.685], [1.823, 8.352, 17.551], [3.974, 7.194, 23.736], [2.221, 7.242, 21.783], [9.233, 7.245, 21.784], [4.0, 0.834, 20.236], [7.471, 5.828, 22.265], [3.946, 3.277, 19.898], [2.219, 4.715, 21.981], [7.472, 0.577, 22.27], [3.975, 9.636, 23.795], [7.471, 9.637, 23.796], [0.475, 9.641, 23.8], [0.411, 4.871, 18.557], [0.056, 2.754, 15.952], [2.248, 3.159, 14.577], [10.005, 1.536, 13.838], [0.583, 8.627, 19.85], [9.22, 0.888, 17.988], [2.202, 6.673, 16.335], [4.543, 4.506, 10.013], [7.617, 10.125, 13.188], [6.436, 8.172, 17.696], [5.751, 5.741, 18.258], [0.327, 3.102, 13.729], [4.017, 6.106, 20.133], [3.806, 9.65, 17.499], [3.767, 4.691, 14.597], [4.935, 2.68, 14.639], [2.011, 1.955, 16.224], [6.085, 6.95, 16.058], [7.607, 4.961, 18.58], [2.28, 3.06, 17.904], [9.121, 4.287, 15.936], [3.55, 4.987, 16.536], [7.403, 8.654, 19.938], [2.279, 5.895, 18.366], [0.751, 0.376, 16.373]]}, "run_times": ["melt and quench of 2 cells with the learned potential PET-MAD, 64 runs (168 atoms): 2,033 to 5,583 s each on 4 vCPUs (AMD EPYC, Intel Xeon).", "r²SCAN relaxation, 127 runs (168 atoms): 109 to 1,089 s each on 16 vCPUs (AMD EPYC, Intel Xeon).", "HSE06 single point, 3 runs (168 atoms): 490 to 1,494 s each on 16 vCPUs (AMD EPYC, Intel Xeon)."]}